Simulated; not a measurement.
{"formula": "LaZrBi3", "space_group": "Pbcm", "property": "plasma frequency and Fermi velocity", "method": {"name": "r²SCAN+rVV10", "program": "The DFT code and BoltzTraP2 26.3.1", "known_error": "In our tests on 28 metals, its plasma frequencies missed the measured ones by 13% in the median and were mostly too high, most of all in the magnets Fe and FeSn, at 1.7 and 2.6 times the measured."}, "notes": ["BoltzTraP2 interpolated the bands from 2947 irreducible k-points. The sums over the Fermi surface are at 300 K, without spin–orbit coupling. The plasma frequency is Drude's, unscreened. All electrons are taken to have one mean free path λ, which isn't calculated. Correlations that make electrons heavier are left out."], "structure": {"cell": {"a": 13.969, "b": 6.637, "c": 6.543}, "sites": [["La", "4d", 0.1832, 0.013, 0.25], ["Zr", "4c", 0.5893, 0.25, 0], ["Bi", "4c", 0.9967, 0.25, 0], ["Bi", "4d", 0.2638, 0.5155, 0.25], ["Bi", "4d", 0.4213, 0.1197, 0.25]], "relaxed_in": "r²SCAN+rVV10", "starting_structure": "a calculated one from the Alexandria database"}, "values": {"plasma_frequency_eV": 3.52, "rms_fermi_velocity_1e5_m_per_s": 6.07, "resistivity_times_mean_free_path_1e-16_ohm_m2": 27.7, "lowest_plasma_frequency_eV": 1.07, "highest_plasma_frequency_eV": 4.57, "resistivity_times_mean_free_path_along_best_axis_1e-16_ohm_m2": 18.0, "resistivity_times_mean_free_path_along_worst_axis_1e-16_ohm_m2": 164}, "ground_state": {"method": "r²SCAN+rVV10", "program": "dft", "energy_above_hull_meV_per_atom": 49, "magnetic_order": "none"}, "notes_on_the_results": {"notes": ["The plasma frequency is 4.57 eV along c, 3.90 along b and 1.07 along a, with a root mean square of 3.52. On their own k-mesh, these sums have 0.39 states per eV and atom at the Fermi level.", "The resistivity times λ is 18.0 × 10⁻¹⁶ Ω m² along c, 21.6 along b and 164 along a, with a harmonic mean of 27.7."]}, "run_times": {"this_property": ["r²SCAN+rVV10 single point with band energies, 13 runs (20 atoms, 72 k-points): from 39 s (bands at 36 k-points) to 6.4 min (bands at 982 k-points) on 16 vCPUs (Intel Xeon), summing to 45 min.", "BoltzTraP2, band interpolation and Boltzmann transport, 6 runs (20 atoms, 8 bands): from 2 s (36 irreducible k-points) to 58 s (2,947 irreducible k-points) on 4 vCPUs (AMD EPYC), summing to 80 s.", "Together these used 12 vCPU-hours."]}}